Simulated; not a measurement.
{"formula": "Sr2Au7Ga", "space_group": "P-4m2", "property": "electric field gradients and quadrupole couplings", "method": {"name": "r²SCAN", "program": "dft", "known_error": "These runs use's own PAW data, which differ from the ground state's."}, "notes": ["The gradients are for atoms at rest. Vzz is the tensor's principal value of largest size. A coupling is the size of eQVzz/h, for the isotope's tabulated quadrupole moment Q (Stone, IAEA, INDC(NDS)-0833, 2021). A site's number counts its element's sites in the structure's order.", "Spin–orbit coupling is left out, which can move the gradients at and beside Au. In our tests it moved some heavy elements' by next to nothing, and Bi's in Bi₂Se₃ by over half."], "caution": "Some of these results are doubtful; see the notes after them.", "structure": {"cell": {"a": 4.226, "c": 12.554}, "sites": [["Sr", "2g", 0, 0.5, 0.2464], ["Au", "1a", 0, 0, 0], ["Au", "1b", 0.5, 0.5, 0], ["Au", "1c", 0.5, 0.5, 0.5], ["Au", "2g", 0, 0.5, 0.639], ["Au", "2g", 0, 0.5, 0.8526], ["Ga", "1d", 0, 0, 0.5]], "relaxed_in": "r²SCAN", "starting_structure": "a calculated one from the Alexandria database"}, "values": {"sites": {"Sr": {"Vzz_1e21_V_per_m2": 4.08, "asymmetry": 0.27, "isotope": "87Sr", "quadrupole_coupling_size_MHz": 30.1, "highest_NQR_line_MHz": 4.99}, "Au1": {"Vzz_1e21_V_per_m2": 8.68, "asymmetry": 0.0, "Vzz_axis": "along c", "isotope": "197Au", "quadrupole_coupling_size_MHz": 115, "highest_NQR_line_MHz": 57.4}, "Au2": {"Vzz_1e21_V_per_m2": 8.68, "asymmetry": 0.0, "Vzz_axis": "along c", "isotope": "197Au", "quadrupole_coupling_size_MHz": 115, "highest_NQR_line_MHz": 57.4}, "Au3": {"Vzz_1e21_V_per_m2": 0.8, "asymmetry": 0.0, "Vzz_axis": "along c", "isotope": "197Au", "quadrupole_coupling_size_MHz": 10.6, "highest_NQR_line_MHz": 5.29}, "Au4": {"Vzz_1e21_V_per_m2": -24.3, "asymmetry": 0.14, "Vzz_axis": "along c (towards a neighbouring Au)", "isotope": "197Au", "quadrupole_coupling_size_MHz": 322, "highest_NQR_line_MHz": 161}, "Au5": {"Vzz_1e21_V_per_m2": -28.0, "asymmetry": 0.01, "Vzz_axis": "along c (towards a neighbouring Au)", "isotope": "197Au", "quadrupole_coupling_size_MHz": 371, "highest_NQR_line_MHz": 185}, "Ga": {"Vzz_1e21_V_per_m2": -3.31, "asymmetry": 0.0, "isotope": "69Ga", "quadrupole_coupling_size_MHz": 13.7, "highest_NQR_line_MHz": 6.84}}}, "ground_state": {"method": "r²SCAN", "program": "dft", "energy_above_hull_meV_per_atom": 73, "magnetic_order": "none"}, "notes_on_the_results": {"notes": ["At Au3, a coarser mesh of k-points changes the gradient by 16%.", "By Löwdin's projections in the DFT code, Au1's d orbitals hold 9.77 electrons, and dxy + dx²−y² − (dxz + dyz)/2 − dz² is 0.00, with z along the axis of Vzz; Au4's d orbitals hold 9.68 electrons, and dxy + dx²−y² − (dxz + dyz)/2 − dz² is +0.02, with z along the axis of Vzz; Au5's d orbitals hold 9.72 electrons, and dxy + dx²−y² − (dxz + dyz)/2 − dz² is +0.02, with z along the axis of Vzz. These counts move charge from anions to cations, so they compare only between sites with like neighbours, and to about 0.03 electron. A positive imbalance makes Vzz more positive, but uneven p orbitals, which aren't counted, often outweigh it.", "The gradient at Au1, Au2, Au3, Au4 and Au5 is less sure than the known error says. Those of linear gold(I) were 11 to 38% too small, and those of square-planar gold(III) up to 1.9 mm/s off, most of all where the measured one is near zero.", "At Sr and Ga, a coarser mesh of k-points may change the gradient by up to a quarter, or by 0.04 × 10²¹ V/m² where it is small."]}, "run_times": {"this_property": ["r²SCAN single point with electric field gradients (10 atoms, 1,800 k-points): 2.7 min on 4 vCPUs (Intel Xeon).", "r²SCAN single point with electric field gradients on a coarser k-mesh as a check (10 atoms, 864 k-points): 2.0 min on 4 vCPUs (Intel Xeon).", "r²SCAN single point (10 atoms, 392 k-points): 94 s on 4 vCPUs (Intel Xeon).", "Together these used 25 vCPU-minutes."]}}